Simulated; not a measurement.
{"formula": "AgMn5Cl12", "space_group": "C2/m", "property": "orbital make-up of the electronic states", "method": {"name": "r²SCAN+U+rVV10 (U = 1.7 eV on Mn), with Löwdin's projections of the states", "program": "our DFT code", "known_error": "In our tests on eleven compounds of Cr to Ni, VASP's U, which acts on other orbitals than our DFT code's, gave the d states 1 to 9 points more of the valence edge, in one made the lowest empty state another band's, and moved the d states' centre up by up to 0.4 eV and the anion's p down by up to 0.6 in the five where those were compared, while another choice of orbitals often changes a share by 10 to 60% of itself."}, "notes": ["Our DFT code projects the states on free atoms' orbitals, made orthogonal by Löwdin's method, and our own script averages over energy, so counts and shares are approximate.", "A shell's centre is the mean energy of the middle 80% of its filled states, over all its element's atoms, and its marks are the means around their 10% and 90% points. Its count includes its share of the bonds, so a formally empty shell has one too.", "Energies are from the valence-band top, and states are counted down to −12 eV, or −17 for Cl 3p. A shell may have gaps between its marks, so its centre is a mean and needn't be a level. Weight in a distant band can pull a mark far out, and the centre too.", "The U lowers the filled states of the shell that it acts on and raises the empty ones, so these figures depend on its size.", "The shares of the highest filled and the lowest empty state are means over any states that are degenerate with them. Those within 0.3 eV can differ, since a flatter band nearby can outweigh that state.", "The rest of the states lies in shells that aren't named, such as most elements' outer s, or in no orbital, as between the atoms. Most metals' empty p shells aren't projected on, so their neighbours' counts and shares take in part of that weight.", "The remaining notes are on the crystal's structure and ground state.", "r²SCAN+U+rVV10 can choose the wrong magnetic order, or give one to a crystal that really has none."], "caution": "The crystal's structure or ground state is in some doubt; see the notes after the results.", "values": {"filled_shells": {"Ag 4d": {"electrons_per_atom": 9.6, "centre_eV": -3.14, "lower_mark_eV": -4.6, "upper_mark_eV": -1.1}, "Mn 3d": {"electrons_per_atom": 5.2, "centre_eV": -2.85, "lower_mark_eV": -4.3, "upper_mark_eV": -0.7}, "Cl 3p": {"electrons_per_atom": 5.6, "centre_eV": -2.62, "lower_mark_eV": -4.3, "upper_mark_eV": -0.7}}, "shares_within_0.3_eV_of_the_valence_band_top_percent": {"Cl 3p": 65, "Mn 3d": 28, "Ag 4d": 6, "the rest": 1}, "shares_within_0.3_eV_of_the_conduction_band_bottom_percent": {"Cl 3p": 62, "Ag 4d": 33, "Mn 3d": 3, "the rest": 2}, "shares_of_the_highest_filled_state_percent": {"Cl 3p": 66, "Mn 3d": 28, "Ag 4d": 5, "the rest": 1}, "shares_of_the_lowest_empty_state_percent": {"Cl 3p": 61, "Ag 4d": 35, "Mn 3d": 2, "the rest": 2}}, "structure": {"cell": {"a": 6.344, "b": 11.185, "c": 11.767, "beta": 80.78}, "sites": [["Ag", "2a", 0, 0, 0], ["Mn", "2d", 0, 0.5, 0.5], ["Mn", "4g", 0, 0.3278, 0], ["Mn", "4h", 0, 0.1671, 0.5], ["Cl", "4i", 0.1304, 0, 0.6195], ["Cl", "4i", 0.2912, 0, 0.1163], ["Cl", "8j", 0.1308, 0.3337, 0.6195], ["Cl", "8j", 0.2173, 0.1741, 0.8754]], "relaxed_in": "r²SCAN+U+rVV10 (U = 1.7 eV on Mn)", "starting_structure": "a calculated one from the Alexandria database"}, "ground_state": {"method": "r²SCAN+U+rVV10", "program": "our DFT code", "energy_above_hull_meV_per_atom": 11, "magnetic_order": "antiferromagnetic"}, "notes_on_the_results": {"notes": ["The remaining notes are on the crystal's structure and ground state.", "The crystal's relaxation moved far from the starting structure.", "The electrons with a U may settle in several states, and this is the lowest that a search found in this cell.", "The crystal has moments on Ag, which has no U, and in our tests on such compounds so narrow a gap in r²SCAN+U+rVV10 was typically a seventh of HSE06's."]}, "run_times": {"this_property": ["Our DFT code, r²SCAN+U+rVV10 single point with density of states (36 atoms, 45 k-points, 225-point k-mesh for the density of states, spin-polarised): 4.6 min on 16 vCPUs (Intel Xeon)."]}}